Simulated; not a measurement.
{"formula": "C6H14Cl4N4", "space_group": "Pnnm", "property": "band gap", "method": {"name": "HSE06, without phonons or spin–orbit coupling, but for the values that name the coupling", "program": "dft", "known_error": "In our tests on crystals of molecules or rare-gas atoms, HSE06's gap was 2 to 4.6 eV narrower than our G₀W₀'s and 3.8 narrower than one measured band gap, though 0.3 above one edge of absorption."}, "notes": ["HSE06's band edges were sought on its k-mesh, at points where the ground state's bands lie at or near their edges, and where its own levels pointed to a narrower gap. So a place that symmetry doesn't fix is usually taken from those bands, and is only rough.", "Coordinates of k are in the reciprocal axes of the conventional cell."], "structure": {"cell": {"a": 7.956, "b": 9.686, "c": 7.27}, "sites": [["C", "4e", 0, 0, 0.1893], ["C", "8h", 0.1366, 0.0536, 0.0954], ["H", "4e", 0, 0, 0.3381], ["H", "8h", 0.1217, 0.6389, 0.3646], ["H", "8h", 0.1896, 0.5281, 0.1977], ["H", "8h", 0.23, 0.1884, 0.2854], ["N", "8h", 0.2267, 0.6055, 0.2928], ["Cl", "4g", 0.1706, 0.384, 0], ["Cl", "4g", 0.3961, 0.8013, 0]], "relaxed_in": "r²SCAN+rVV10", "starting_structure": "a measured one from the Crystallography Open Database"}, "values": {"band_gap_eV": 4.96, "gap_type": "indirect, but nearly direct", "valence_top_at": "zone-boundary point k = (0.5, 0.5, 0)", "conduction_bottom_at": "near k = (0, 0.33, 0)", "least_direct_gap_eV": 4.98, "least_direct_gap_at": "zone-boundary point k = (0.5, 0.5, 0)", "band_gap_with_spin_orbit_eV": 4.95}, "ground_state": {"method": "r²SCAN+rVV10", "program": "dft", "energy_above_hull_meV_per_atom": 131, "band_gap_eV": 4.07, "magnetic_order": "none"}, "notes_on_the_results": {"notes": ["The gap with spin–orbit coupling is HSE06's, less the 0.01 eV that the coupling takes from the gap in r²SCAN on this structure."]}, "run_times": {"this_property": ["HSE06 single point with band energies (56 atoms, 12 k-points, bands at 10 k-points): 31 s on 16 vCPUs (AMD EPYC).", "r²SCAN single point (56 atoms, 24 k-points): 15 s on 4 vCPUs (AMD EPYC).", "r²SCAN single point (56 atoms, 72 k-points): 11 s on 16 vCPUs (AMD EPYC).", "r²SCAN single point with band energies, 3 runs (56 atoms, 24 k-points): from 8 s (bands at 10 k-points) to 16 s (bands at 44 k-points) on 16 vCPUs (AMD EPYC), summing to 38 s.", "r²SCAN+SOC single point with band energies (56 atoms, 24 k-points, with a search for the band edges over many further k-points): 26 s on 16 vCPUs (AMD EPYC).", "Together these used 29 vCPU-minutes.", "Of these, the runs added for a study of the band edges with spin–orbit coupling (methods run: r²SCAN, r²SCAN+SOC) used 21 vCPU-minutes.", "A calculation may also rest on runs that weren't added for it."]}}